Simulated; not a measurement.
{"formula": "SrIn2O4", "space_group": "Pnma", "property": "the gap and the moments in a hybrid functional", "method": {"name": "a hybrid functional, starting from the crystal as relaxed in r²SCAN", "program": "dft", "settings": {"hybrid": "PBE0"}, "run_in": "PBE0", "as_run": ["The DFT code calculated the crystal as relaxed in r²SCAN, with no atom moved, in PBE0, which has 25% exact exchange at every range, with the rest of exchange and correlation from PBE."], "in_general": "Bands and any moments are made self-consistent in the hybrid from the ground state's magnetic order, with atoms held and without spin–orbit coupling. The less a crystal screens, the more exact exchange it needs. In our tests against 125 nonmagnetic solids' measured gaps, HSE06 was mostly nearer where PBE0 gave under 5 eV, which averaged 0.5 too wide. PBE0 was nearer above. Beyond 6.5 eV both fell short. The DFT code gives the levels and the moments, and our own scripts find the band edges among them."}, "notes": ["The DFT code calculated the crystal as relaxed in r²SCAN, with no atom moved, in PBE0, which has 25% exact exchange at every range, with the rest of exchange and correlation from PBE."], "structure": {"cell": {"a": 9.85, "b": 3.276, "c": 11.531}, "sites": [["Sr", "4c", 0.2442, 0.25, 0.1526], ["In", "4c", 0.0695, 0.25, 0.3887], ["In", "4c", 0.0812, 0.25, 0.8939], ["O", "4c", 0.0805, 0.25, 0.5745], ["O", "4c", 0.2933, 0.25, 0.8334], ["O", "4c", 0.3792, 0.25, 0.5211], ["O", "4c", 0.4773, 0.25, 0.2828]], "relaxed_in": "r²SCAN", "starting_structure": "a measured one from the Crystallography Open Database"}, "values": {"band_gap_by_PBE0_in_eV": 4.17}, "notes_on_the_results": {"notes": ["Band gap (PBE0): 4.17 eV, indirect, from a point near k = (0, 0.19, 0.41) to Γ. The least direct gap is 4.23 eV, at Γ. r²SCAN's own gap is 2.59 eV, and its least direct gap is 2.65 eV. Here k is in the reciprocal axes of the conventional cell."]}, "run_times": {"this_calculation": ["PBE0 single point with band energies (28 atoms, 24 k-points, bands at 7 k-points): 41 s on 16 vCPUs (AMD EPYC)."]}}